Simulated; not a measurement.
{"formula": "LaY2Mg", "space_group": "P4/mmm", "property": "magnetic ground state among collinear orders", "method": {"name": "r²SCAN", "program": "dft", "known_error": "On metals with no moment on V to Ni or in an f shell in our tests, it told rightly whether a magnet has a net moment or is an antiferromagnet in 4 of 7, gave moments to 7 of 18 that have no magnetic order, and made weak magnets' moments several times too large. Its competing phases and elements may have used any of our builds. Put on one zero, their energies agreed within 0.13 meV per atom in nine of ten, but about one magnetic run in fifty ended in another state."}, "notes": ["The moments are spins alone, and a site's is that within a sphere whose radius is about 0.4 of its atom's shortest bond.", "r²SCAN can give a metal moments that are too large, or that the real one lacks, and can choose the wrong order."], "caution": "Some of these results are doubtful; see the notes after them.", "structure": {"cell": {"a": 3.818, "c": 8.774}, "sites": [["La", "1a", 0, 0, 0], ["Y", "2h", 0.5, 0.5, 0.2818], ["Mg", "1b", 0, 0, 0.5]], "relaxed_in": "r²SCAN", "starting_structure": "a calculated one from the Alexandria database"}, "values": {"magnetic_order": "antiferromagnetic", "kind_of_order_is_decided_in_this_method": true, "net_moment_μB_per_formula_unit": 0.0, "site_moments_μB": {"Y": [0.34, -0.34], "Mg": [0.03, -0.03]}, "list_of_orders": [{"order": "the ground state's order (spins opposed in none of the Y–Y pairs at 3.89 Å and all at 5.12 Å)", "energy_meV_per_magnetic_atom": -48}, {"order": "spins opposed in all of the Y–Y pairs at 3.89 Å and all at 5.12 Å", "energy_meV_per_magnetic_atom": -42}, {"order": "no moments", "energy_meV_per_magnetic_atom": 0}]}, "ground_state": {"method": "r²SCAN", "program": "dft", "energy_above_hull_meV_per_atom": 19}, "notes_on_the_results": {"notes": ["By their coarse meshes of k-points, the list's energies can be several meV off.", "Spins are parallel out to 3.82 Å, and opposed in all of the Y–Y pairs at 4.94 Å and in none at 5.40 Å. The spins form (001) layers 3.8 to 4.9 Å apart, two up and two down.", "This is the lowest state found from ten collinear starts. The list's distances and energies, per Y, are from rougher runs with fewer k-points, on the structure relaxed from parallel spins. With the two compared states relaxed and with the full k-points, this state lies 53 meV per Y below the state without moments."]}}